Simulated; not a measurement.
{"title": "Selective deposition: binding and first reactions of BuCN [pentanenitrile] on bare Mo(110)", "notation": "A star marks what is bound to the surface.", "series": [{"series": "Selective deposition: BuCN [pentanenitrile] on each surface", "what_changes": "the surface"}, {"series": "Selective deposition: each inhibitor on bare Mo(110)", "what_changes": "the inhibitor"}], "method": {"slab": "The slab was cut from the bulk crystal, with 4 atomic layers. The lowest 2 are held at the bulk's places. For this record DFT relaxed all but the 32 held atoms of the slab's 64 (Mo₆₄), in a periodic cell of 10.89 by 10.89 Å at 109° (1.12 nm²) that is 27.5 Å high.", "dft": "Plane-wave PAW DFT, with a cutoff of 510 eV (around which the plane waves fade out), a 3×3 mesh of k-points centred on Γ, Gaussian smearing of 0.2 eV and a dipole correction. Each gas is one molecule in a box, at the same cutoff. Structures were converged on r²SCAN+rVV10's own forces, to 0.03 eV/Å unless a doubt says otherwise, by our optimiser, in which a learned potential only chooses the next point. Each energy is then a single point with a search for lower electronic states, magnetic ones included. The values in optB88-vdW, rev-vdW-DF2 and RPBE are such single points on r²SCAN+rVV10's structures, and not those methods' own minima or saddles. RPBE has no dispersion term, so can put a state that dispersion binds, as it does a large adsorbed molecule, far too high.", "search_for_poses": "Poses of the whole molecule were proposed by the learned potential PET-MAD-S 1.6.0 and another learned potential, from 240 starts and by brief heating. DFT relaxed 6 of the lowest. The bound state is the lowest that stayed whole, of those and of the reactions' own starts, and a lower one may exist.", "search_for_reactions": "The sorts of reaction were chosen by rule, from the molecule's groups and the face's sites. Each was searched with the potential PET-MAD (PET-MAD-S 1.6, learned from r²SCAN without spin), with D3(BJ) added, from many docked starts at a few sites of each kind and from the lowest poses, by climbing from half-made bonds and by driving them. DFT followed the likeliest paths of the likeliest sorts, going by their tops and by how firmly their products are held. A product is its own path's, and a lower one may lie at another site. A saddle has a negative curvature in DFT, and was followed down on both sides. No barrier was searched for between the gas, the bound state and a path's own start. A lower path, or another reaction altogether, may exist.", "warnings": "The optimiser's points go through the program's interface for dynamics, which can warn of a trajectory's energy whenever the search jumps to an unrelated structure. A real change of electronic state at a given structure shows against its single point, and is then listed as a doubt.", "states": "All of these are r²SCAN+rVV10's, unless a key names another method. An atom's number is its place in the cell, and a bonded neighbour is any atom within about 1.3 times the sum of the covalent radii, which at a saddle can be a mere contact. Energies count from the surface before the step, with any arriving gas far away. An imaginary wavenumber is from DFT's curvature along a direction that the optimiser's model gave, so its size is a lower limit. Where a molecule has no bound empty level, its LUMO is a state of its box. A d band's centre is taken from 10 eV below the Fermi level to 5 eV above. The dipole is the whole cell's, and is positive where its positive end is on top. Lists of vibrations hold the other atoms still, and so can give a smaller imaginary one. Positions are those of the molecule and the atoms that hold it, with the vacuum along +z."}, "known_errors": ["This method's transition states missed our check against measurements: r²SCAN+rVV10 put 18 of 19, mostly of small molecules on silicon and metals, lower against the gas than experiments do, and was off by 0.38 eV on average (76% of their mean size, or 3.7 decades in a rate at 250 °C), and rev-vdW-DF2 by 0.30 eV (59%). A second check judged r²SCAN+rVV10's mean errors by pass marks that we fixed beforehand. Its measurements are mostly of small molecules, and its desorptions mostly of weakly bound ones, near 200 K. The 55 free-energy barriers to desorption from metals were 22% off, mostly too high, which passes, but is no better than guessing one value for all (rev-vdW-DF2 was 30% off, mostly too low, and misses). Without Au and Ag r²SCAN+rVV10's error is 32%, which would miss. The 31 on bare oxides and graphite were 18% off, which passes (rev-vdW-DF2 was 29% off, and misses). The 20 prefactors of desorption were 1.5 decades off, mostly too high, which only just passes, but is no better than guessing one value for all. The 16 free-energy barriers to a first reaction on metals were 26% off, mostly too low, which misses (rev-vdW-DF2 was 26% off, mostly too low, and misses). The 14 free-energy barriers to a layer's decomposition on metals were 51% off, mostly too high, which misses, and is no better than guessing one value for all (rev-vdW-DF2 was 50% off, and misses). The worst was four times too high, in a perfect layer that left its fragments no free site, and 3 more layers gave no value. The 10 chances that a precursor reacts at a collision were 4.2 decades off, too high in 8, which misses, and is no better than guessing one value for all (rev-vdW-DF2 was 4.0 decades off, too high in 8, and misses). About half of those references are our estimates from the dose that saturates a face, whereas the calculation is for its best site. The 12 chances that H₂ or CH₄ reacts at a collision with a metal were 1.6 decades off, too high in 12, which passes (rev-vdW-DF2 was 1.0 decades off, too high in 10, and passes). The 43 full layers' densities were 27% off, which misses. On metals the outcome was right for 42 of 43 molecules that react on heating, and 18 of 27 that leave whole, which misses. Another 5 of its slowest cases hadn't ended. No rate was checked for a precursor of Mo, Ru or Hf, on a native oxide, or for any precursor on a layer.", "In r²SCAN+rVV10, 39 bound states moved by 0.02 eV on average (1% of the binding), and by 0.2 eV at most. The tops of 34 fastest reactions moved by 0.11 eV (11% of the barrier): four were lower by 0.1 to 0.5 eV, and three were higher, the worst by 0.8 and 1.2 eV. Once a slower reaction's top fell by 0.5 eV, which made it the fastest. Both searches share their potentials and their rules for sites, so they can miss the same path.", "Outside the rates, energies are electronic ones, extrapolated to no smearing, with no zero-point, thermal or entropy terms and no spin–orbit coupling. They hold for this slab and coverage, and the slab's size wasn't varied for this case.", "The face is one ideal slab, without steps, defects or impurities other than any that its description names, and it carries one such molecule in each cell.", "These are calculated steps on ideal slabs, and no forecast of whether or where a film grows, even where the methods agree. A rule that we built on such steps called 22 of 50 published cases of selective deposition rightly (44%), where always saying “no selectivity” gets 25."], "binding": {"value": {"quantity": "adsorption energy, which is negative where it binds. With its sign turned it's the barrier to desorption, if none lies in the way of adsorption", "eV": {"r²SCAN+rVV10": -3.76, "optB88-vdW": -3.35, "rev-vdW-DF2": -3.44, "RPBE": -1.99}, "agreement": "The slab's 3 methods with dispersion agree on the sign, and span 0.41 eV, or 11% of r²SCAN+rVV10's value. RPBE, without dispersion, has the same sign as r²SCAN+rVV10."}, "relaxed_poses_above_the_lowest_in_r²SCAN+rVV10_eV": "0.00, 0.00, 0.03, 0.03, 0.07, 0.08. These are the relaxations' own energies, before any search for a lower magnetic state.", "held_by": "3 bonds between its N and the face's Mo and 3 bonds between its C and the face's Mo", "shortest_distances_Å": {"its N to the face's Mo": 2.03, "its C to the face's Mo": 2.18}, "its_most_stretched_bond": "C–N, by 19%", "states": {"the surface alone": {"bonded_neighbours_Å": {"Mo53": "10 Mo at 2.65 to 3.14", "Mo56": "10 Mo at 2.65 to 3.14"}, "bader_charges_e": {"Mo53": -0.07, "Mo56": -0.07}, "work_function_eV": 4.74, "d_band_centres_from_the_fermi_level_eV": {"Mo53": -0.34, "Mo56": -0.34}, "dipole_e_Å": 0.08}, "the free molecule": {"bonded_neighbours_Å": {"N70": "C69 1.15"}, "bader_charges_e": {"N70": -1.26}, "homo_lumo_gap_eV": {"r²SCAN+rVV10": 7.71}}, "the bound molecule": {"bonded_neighbours_Å": {"Mo53": "N70 2.14, C69 2.33, 10 Mo at 2.70 to 3.18", "Mo56": "N70 2.03, 10 Mo at 2.64 to 3.20", "N70": "C69 1.37, Mo56 2.03, Mo53 2.14, Mo52 2.14"}, "bader_charges_e": {"Mo53": 0.32, "Mo56": 0.33, "N70": -1.38, "sum over the atoms from the gas": -1.39}, "work_function_eV": 4.13, "dipole_e_Å": 0.45}}, "vibrations": {"method": "r²SCAN+rVV10, harmonic, with imaginary wavenumbers written as negative", "moving_atoms": "C5H9N", "zero_point_energy_less_the_reactants_eV": -0.03, "wavenumbers_per_cm": [3090, 3069, 3043, 3035, 3022, 2998, 2991, 2988, 2775, 1485, 1480, 1471, 1452, 1400, 1395, 1363, 1326, 1312, 1266, 1222, 1220, 1193, 1112, 1089, 1059, 1010, 950, 915, 832, 830, 696, 625, 523, 416, 383, 364, 300, 268, 254, 200, 128, 92, 87, 50, 27]}, "positions_Å": "Mo49 10.87 15.43 12.66; Mo52 11.79 12.82 12.60; Mo53 13.61 15.43 12.63; Mo56 14.60 12.78 12.67; C65 9.38 11.59 16.42; C66 9.79 12.97 15.94; C67 11.25 13.31 16.24; C68 11.73 14.63 15.62; C69 12.13 14.47 14.16; N70 13.25 13.72 13.87; H71 9.52 11.50 17.50; H72 8.34 11.38 16.19; H73 9.99 10.81 15.95; H74 9.13 13.74 16.34; H75 9.65 13.02 14.83; H76 11.90 12.49 15.91; H77 11.36 13.37 17.33; H78 12.60 15.01 16.16; H79 10.95 15.39 15.70"}, "reactions": [{"sort": "scission of one of its C–H bonds", "equation": "BuCN → C₅H₈N* + H*, by C–H scission", "reacting_bonds": {"where_the_path's_search_began": "at a C bonded to two C and two H, over one Mo atom", "bonds_to_break": ["C66–H74"], "pairs_that_the_search_drew_together": ["H74–Mo52", "C66–Mo52"]}, "outcome": "One saddle was found on the path. The product has a lower form, which a learned potential found and DFT relaxed, and the way to it wasn't calculated. The reaction energy is that form's.", "values": [{"quantity": "barrier, from the bound molecule to the highest saddle", "eV": {"r²SCAN+rVV10": 0.79, "optB88-vdW": 0.86, "rev-vdW-DF2": 0.77, "RPBE": 1.07}, "agreement": "The slab's 3 methods with dispersion span 0.09 eV, or 11% of r²SCAN+rVV10's value."}, {"quantity": "energy of the highest saddle, from the reactants apart", "eV": {"r²SCAN+rVV10": -2.96, "optB88-vdW": -2.49, "rev-vdW-DF2": -2.67, "RPBE": -0.93}, "agreement": "The slab's 3 methods with dispersion agree on the sign, and span 0.47 eV, or 16% of r²SCAN+rVV10's value. RPBE, without dispersion, has the same sign as r²SCAN+rVV10."}, {"quantity": "reaction energy with all the products on the surface, from the reactants apart", "eV": {"r²SCAN+rVV10": -3.98, "optB88-vdW": -3.3, "rev-vdW-DF2": -3.53, "RPBE": -1.57}, "agreement": "The slab's 3 methods with dispersion agree on the sign, and span 0.68 eV, or 17% of r²SCAN+rVV10's value. RPBE, without dispersion, has the same sign as r²SCAN+rVV10."}], "states": [{"state": "the path's start", "is": "a minimum", "energy_eV": -3.73, "lengths_Å": {"C66–H74": 1.11, "H74–Mo52": 2.35, "C66–Mo52": 3.44}, "bonded_neighbours_Å": {"Mo52": "10 Mo at 2.65 to 3.16", "C66": "H75 1.09, H74 1.11, C65 1.52, C67 1.53", "H74": "C66 1.11"}, "bader_charges_e": {"Mo52": -0.01, "C66": 0.07, "H74": -0.09, "sum over the atoms from the gas": -1.39}, "work_function_eV": 4.12, "dipole_e_Å": 0.45, "other_bonds_since_the_reactants": "Mo59–C69, Mo59–N70, Mo60–N70, Mo63–C69, Mo64–C69 and Mo64–N70 formed"}, {"state": "the saddle", "is": "a saddle", "energy_eV": -2.96, "lengths_Å": {"C66–H74": 1.61, "H74–Mo52": 1.85, "C66–Mo52": 2.42}, "imaginary_wavenumber_per_cm": 1043, "bonded_neighbours_Å": {"Mo52": "H74 1.85, C66 2.42, 10 Mo at 2.72 to 3.20", "C66": "H75 1.10, C65 1.52, C67 1.52, Mo52 2.42", "H74": "Mo52 1.85, Mo51 2.15"}, "bader_charges_e": {"Mo52": 0.27, "C66": -0.21, "H74": -0.23, "sum over the atoms from the gas": -1.79}, "work_function_eV": 4.1, "dipole_e_Å": 0.46, "other_bonds_since_the_reactants": "Mo51–H74, Mo59–C69, Mo59–N70, Mo60–N70, Mo63–C69, Mo64–C69 and Mo64–N70 formed"}, {"state": "the path's end", "is": "a minimum", "energy_eV": -3.82, "lengths_Å": {"C66–H74": 2.84, "H74–Mo52": 2.04, "C66–Mo52": 2.3}, "bonded_neighbours_Å": {"Mo52": "H74 2.04, C66 2.30, 10 Mo at 2.63 to 3.21", "C66": "H75 1.14, C65 1.54, C67 1.56, Mo52 2.30, Mo49 2.58", "H74": "Mo51 1.88, Mo52 2.04, Mo63 2.05"}, "bader_charges_e": {"Mo52": 0.38, "C66": -0.33, "H74": -0.48, "sum over the atoms from the gas": -2.3}, "work_function_eV": 4.13, "dipole_e_Å": 0.44, "other_bonds_since_the_reactants": "Mo49–C66, Mo49–H75, Mo51–H74, Mo59–C69, Mo59–N70, Mo60–N70, Mo63–C69, Mo63–H74 and 2 more formed"}, {"state": "the settled product", "bonded_neighbours_Å": {"Mo52": "H71 2.02, C66 2.30, C65 2.50, 10 Mo at 2.66 to 3.22", "C66": "H75 1.12, C65 1.51, C67 1.55, Mo52 2.30, Mo49 2.64", "H74": "Mo63 1.94, Mo62 2.03, Mo51 2.03"}, "bader_charges_e": {"Mo52": 0.26, "C66": -0.33, "H74": -0.5}, "work_function_eV": 3.93, "dipole_e_Å": 0.56}], "vibrations_at_its_top": {"method": "r²SCAN+rVV10, harmonic, with imaginary wavenumbers written as negative", "moving_atoms": "C5H9MoN", "zero_point_energy_less_the_reactants_eV": -0.21, "wavenumbers_per_cm": [3062, 3047, 3038, 3006, 2990, 2975, 2956, 2929, 1564, 1472, 1469, 1455, 1451, 1390, 1341, 1307, 1294, 1222, 1199, 1185, 1110, 1106, 1041, 980, 959, 923, 867, 831, 812, 745, 606, 536, 477, 398, 372, 369, 305, 276, 234, 214, 198, 162, 148, 134, 118, 102, 62, -1046]}, "positions_Å": {"the saddle": "Mo51 5.43 -0.02 12.58; Mo52 4.53 2.55 12.75; Mo59 0.00 -0.02 12.65; Mo60 -0.99 2.61 12.67; Mo63 2.73 -0.06 12.65; Mo64 1.82 2.60 12.59; C65 5.35 1.43 15.92; C66 4.33 2.23 15.14; C67 2.93 2.20 15.76; C68 2.10 0.92 15.52; C69 1.50 0.95 14.13; N70 0.37 1.69 13.88; H71 5.15 0.35 15.88; H72 6.36 1.58 15.52; H73 5.36 1.73 16.97; H74 4.26 1.16 13.94; H75 4.66 3.28 15.08; H76 2.35 3.06 15.41; H77 3.05 2.32 16.84; H78 1.29 0.86 16.25; H79 2.73 0.03 15.64", "the settled product": "Mo49 3.60 5.10 12.64; Mo51 5.44 -0.03 12.59; Mo52 4.53 2.61 12.72; Mo59 0.00 -0.03 12.67; Mo60 -0.98 2.63 12.65; Mo62 3.64 -2.58 12.62; Mo63 2.71 -0.04 12.66; Mo64 1.84 2.61 12.57; C65 4.95 2.85 15.17; C66 3.64 3.42 14.67; C67 2.45 2.93 15.53; C68 2.14 1.42 15.50; C69 1.53 1.06 14.15; N70 0.35 1.68 13.85; H71 5.52 2.16 14.42; H72 5.69 3.60 15.44; H73 4.81 2.14 15.99; H74 4.04 -0.94 13.75; H75 3.67 4.53 14.81; H76 1.54 3.48 15.26; H77 2.66 3.21 16.57; H78 1.42 1.18 16.29; H79 3.04 0.82 15.67"}}], "rates": {"about": "Rates are by transition-state theory, from each named method's energies on r²SCAN+rVV10's structures, with a value for each temperature. The spread is the range of the methods' logarithms. rev-vdW-DF2 and optB88-vdW are close kin, so their agreement shows little. Gases are ideal, with their translation, rigid rotation, symmetry number and spin. Calculated vibrations are r²SCAN+rVV10's harmonic ones, of the whole molecule and of the surface's light atoms that it engages. A small imaginary one counts as real, and any under 50 cm⁻¹ is raised to that. Every site is taken to cover 0.2 nm², to match the calculated one, to ignore its neighbours and to trap each molecule that strikes it while it's empty. Desorption follows from that by detailed balance. “At once” marks a constant over kT/h, about 10¹³ s⁻¹, where this theory fails and no spread is given. A reaction's rate is how fast an unreacted site is converted for good, if that were its only reaction. A product can fall back until its by-product leaves, or until a further step uses it up, which is assumed to take a second. Only the time that a site spends unreacted is counted, so a rate can exceed that step's. An H atom that splits off an arriving molecule on a metal is assumed not to return. The rate includes the wait for a molecule, so it can't exceed the collisions, and methods that all reach that limit may still differ on the barrier. Tunnelling, other conformers and a weakly bound molecule's free gliding are left out, so the spread isn't the whole error. These are single steps on an ideal face, and not rates of growth.", "celsius": [150, 250, 350, 450], "gas_pressure_Pa": 10, "log10_collisions_with_a_site_per_second": [4.4, 4.4, 4.4, 4.3], "the_whole_molecule": {"vibrations": "calculated", "entropy_of_adsorption_J_per_mol_K_at_250_C_and_1_bar": -202, "desorption": {"log10_prefactor_per_second_at_250_C": 18.8, "arrhenius_activation_energy_eV_at_250_C": {"r²SCAN+rVV10": 3.74, "rev-vdW-DF2": 3.42, "optB88-vdW": 3.34}, "log10_rate_constant_per_second": {"r²SCAN+rVV10": [-25.8, -17.3, -11.5, -7.4], "rev-vdW-DF2": [-22.0, -14.2, -8.9, -5.1], "optB88-vdW": [-21.0, -13.4, -8.2, -4.6], "spread": [4.8, 3.9, 3.3, 2.8]}}, "log10_share_of_sites_taken_if_it_did_not_react": {"r²SCAN+rVV10": [0.0, 0.0, 0.0, 0.0], "rev-vdW-DF2": [0.0, 0.0, 0.0, 0.0], "optB88-vdW": [0.0, 0.0, 0.0, 0.0], "spread": [0.0, 0.0, 0.0, 0.0]}}, "reactions": [{"equation": "BuCN → C₅H₈N* + H*, by C–H scission", "note": "By r²SCAN+rVV10 at 150 °C its H could return within a second, so its rate holds only if that H is carried off.", "vibrations": "calculated", "over_its_transition_state_from_the_bound_molecule": {"log10_prefactor_per_second_at_250_C": 12.2, "arrhenius_activation_energy_eV_at_250_C": {"r²SCAN+rVV10": 0.64, "rev-vdW-DF2": 0.62, "optB88-vdW": 0.71}, "log10_rate_constant_per_second": {"r²SCAN+rVV10": [4.6, 6.0, 7.0, 7.8], "rev-vdW-DF2": [4.9, 6.2, 7.2, 7.9], "optB88-vdW": [3.8, 5.4, 6.5, 7.3], "spread": [1.1, 0.8, 0.7, 0.6]}}, "log10_reverse_rate_constant_per_second": {"r²SCAN+rVV10": [1.5, 3.9, 5.5, 6.7], "rev-vdW-DF2": [3.2, 5.3, 6.7, 7.8], "optB88-vdW": [4.0, 5.9, 7.2, 8.2], "spread": [2.5, 2.0, 1.7, 1.5]}, "log10_chance_that_a_colliding_molecule_reacts_before_it_leaves": {"r²SCAN+rVV10": [0.0, 0.0, 0.0, 0.0], "rev-vdW-DF2": [0.0, 0.0, 0.0, 0.0], "optB88-vdW": [0.0, 0.0, 0.0, 0.0], "spread": [0.0, 0.0, 0.0, 0.0]}, "log10_rate_per_site_per_second": {"r²SCAN+rVV10": [4.2, 4.4, 4.4, 4.3], "rev-vdW-DF2": [4.3, 4.4, 4.4, 4.3], "optB88-vdW": [3.7, 4.4, 4.4, 4.3], "spread": [0.6, 0.0, 0.0, 0.0]}}]}, "run_times": ["placing of the adsorbate's starts, by geometry alone: 4 s on 4 vCPUs (AMD EPYC).", "relaxations with a learned potential, and not DFT, 2 runs (79 atoms): 1 to 37 s each on one shared H100.", "anneals by molecular dynamics, and relaxations with a learned potential, and not DFT, 2 runs (79 atoms): 43 to 66 s each on one shared H100.", "search for poses with the learned potential PET-MAD-S 1.6.0 and D3 (79 atoms): 1,160 s on 16 vCPUs (AMD EPYC).", "r²SCAN+rVV10 relaxation, with the learned potential PET-MAD choosing the steps, 8 runs (64 to 79 atoms): 118 to 925 s each on 16 vCPUs (AMD EPYC, Intel Xeon).", "r²SCAN+rVV10 single point, with a search for lower electronic states, 6 runs (64 to 79 atoms): 609 to 2,047 s each on 16 vCPUs (AMD EPYC, Intel Xeon).", "r²SCAN+rVV10 relaxation of a molecule in the DFT code, with the learned potential PET-MAD choosing the steps (15 atoms): 27 s on 8 vCPUs (AMD EPYC).", "r²SCAN+rVV10 single point of a molecule in the DFT code, with a search for lower electronic states (15 atoms): 30 s on 8 vCPUs (AMD EPYC).", "search for the step's paths with the learned potential PET-MAD and D3(BJ) (79 atoms): 1,246 s on 16 vCPUs (AMD EPYC).", "r²SCAN+rVV10 search for saddles and their ends in the DFT code, with the learned potential PET-MAD choosing the steps (79 atoms): 2,569 s on 32 vCPUs (Intel Xeon).", "rev-vdW-DF2 single point, with a search for lower electronic states, 3 runs (64 to 79 atoms): 342 to 1,782 s each on 16 vCPUs (AMD EPYC, Intel Xeon).", "optB88-vdW single point, with a search for lower electronic states, 3 runs (64 to 79 atoms): 237 to 497 s each on 16 vCPUs (AMD EPYC, Intel Xeon).", "RPBE single point, with a search for lower electronic states, 3 runs (64 to 79 atoms): 231 to 442 s each on 16 vCPUs (AMD EPYC, Intel Xeon).", "rev-vdW-DF2 single point of a molecule in the DFT code, with a search for lower electronic states (15 atoms): 19 s on 8 vCPUs (AMD EPYC).", "optB88-vdW single point of a molecule in the DFT code, with a search for lower electronic states (15 atoms): 19 s on 8 vCPUs (AMD EPYC).", "RPBE single point of a molecule in the DFT code, with a search for lower electronic states (15 atoms): 11 s on 8 vCPUs (AMD EPYC).", "rev-vdW-DF2 single points on 3 structures in the DFT code, with a search for lower electronic states (79 atoms): 2,108 s on 16 vCPUs (Intel Xeon).", "optB88-vdW single points on 3 structures in the DFT code, with a search for lower electronic states (79 atoms): 2,674 s on 16 vCPUs (Intel Xeon).", "RPBE single points on 3 structures in the DFT code, with a search for lower electronic states (79 atoms): 1,094 s on 16 vCPUs (AMD EPYC).", "r²SCAN+rVV10 force constants by finite differences in the DFT code, 7 runs (64 to 79 atoms): 349 to 10,159 s each on 16 vCPUs (AMD EPYC, Intel Xeon).", "r²SCAN+rVV10 force constants by finite differences in the DFT code (15 atoms): 410 s on 8 vCPUs (AMD EPYC)."]}